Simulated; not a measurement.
{"series": "The resistivity of foreign atoms between the sites of Al3Sc", "what_changes": "the foreign element", "about": "These values are gathered from the members' own records, and the series may have further members that aren't given here. A pair of members is compared in the methods that have both. The methods disagree on it if two put it in opposite orders, each by more than any stated margin, and it's otherwise too close to tell if one is within that margin. Signs are counted likewise. A percentage is null where the mean size is within the margin. Agreement between methods doesn't show that they're right.", "quantities": [{"quantity": "the added resistivity in the dilute limit, in µΩ·cm per at.%, as a mean over directions", "methods_and_checks": ["The cold residual resistivity of a lone relaxed defect, by plane-wave PAW DFT, with no spin–orbit coupling. This method passed its lab check on elemental metals. The main method differed from the measured residual resistivities of 67 solutes and vacancies, in 12 elemental metals, by 30% on average, where our limit for passing is 35%. The 6 vacancies were off by a factor of 1.6 on average (5 too high), and the 12 solutes in cobalt by a factor of 1.6 on average (11 too low). The worst was a magnetic solute, too low by a factor of 4.9 in r²SCAN, but within a quarter in three other functionals. The main method differed from 6 less certain values, among them Ru's only two, by a factor of 2.3 on average. We found no measurement for Rh, Ir or a compound."], "members": [{"member": "H", "note": "Another form lies within 0.04 eV, and may be the real one.", "r²SCAN": 2.11, "PBEsol": 1.98, "RPBE": 2.2, "LAK": 2.21}, {"member": "B", "r²SCAN": 9.26, "PBEsol": 9.18, "RPBE": 9.69, "LAK": 9.5}, {"member": "C", "r²SCAN": 14.0, "PBEsol": 13.9, "RPBE": 14.5, "LAK": 13.9}, {"member": "N", "r²SCAN": 17.7, "PBEsol": 17.7, "RPBE": 17.5, "LAK": 17.5}, {"member": "O", "r²SCAN": 15.5, "PBEsol": 15.4, "RPBE": 15.0, "LAK": 15.6}, {"member": "F", "r²SCAN": 12.9, "PBEsol": 12.6, "RPBE": 12.2, "LAK": 13.1}, {"member": "P begun between the sites, with a host atom displaced", "note": "A host atom has moved 1.33 Å from its site, so the name says only how the defect began, and the method is less reliable for it. Its r²SCAN energy of formation is about 0.3 eV lower than in the small cell, and so may not have converged.", "r²SCAN": 16.5, "PBEsol": 16.2, "RPBE": 17.1, "LAK": 17.1}, {"member": "S begun between the sites, with a host atom displaced", "note": "A host atom has moved 1.34 Å from its site, so the name says only how the defect began, and the method is less reliable for it. Its r²SCAN energy of formation is about 0.3 eV lower than in the small cell, and so may not have converged.", "r²SCAN": 22.2, "PBEsol": 22.3, "RPBE": 24.1, "LAK": 22.7}, {"member": "Cl begun between the sites, with a host atom displaced", "note": "A host atom has moved 1.11 Å from its site, so the name says only how the defect began, and the method is less reliable for it. Its r²SCAN energy of formation is about 0.3 eV lower than in the small cell, and so may not have converged.", "r²SCAN": 23.8, "PBEsol": 23.6, "RPBE": 23.6, "LAK": 24.0}], "agreement": {"margin": 0.1, "all methods": {"on_each_member's_sign": {"agree": 9, "disagree": 0}, "on_each_pair's_order": {"agree": 35, "disagree": 1}}, "PBEsol against r²SCAN": {"on_each_member's_sign": {"agree": 9, "disagree": 0}, "on_each_pair's_order": {"agree": 36, "disagree": 0}, "mean_difference": -0.123, "mean_absolute_difference_as_percent_of_the_mean_size": 1.0, "mean_absolute_difference_in_changes_between_members_as_percent_of_their_mean_size": 2.0}, "RPBE against r²SCAN": {"on_each_member's_sign": {"agree": 9, "disagree": 0}, "on_each_pair's_order": {"agree": 35, "disagree": 1}, "mean_difference": 0.213, "mean_absolute_difference_as_percent_of_the_mean_size": 3.8, "mean_absolute_difference_in_changes_between_members_as_percent_of_their_mean_size": 11.4}, "LAK against r²SCAN": {"on_each_member's_sign": {"agree": 9, "disagree": 0}, "on_each_pair's_order": {"agree": 36, "disagree": 0}, "mean_difference": 0.182, "mean_absolute_difference_as_percent_of_the_mean_size": 1.7, "mean_absolute_difference_in_changes_between_members_as_percent_of_their_mean_size": 3.9}}}]}